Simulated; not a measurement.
{"formula": "YClF2", "space_group": "Cmcm", "property": "orbital make-up of the electronic states", "method": {"name": "r²SCAN, with Löwdin's projections of the states", "program": "our DFT code", "known_error": "In our tests on 61 crystals, our DFT code and VASP agreed within 0.05 eV on a centre and 1 point on a share nine times in ten, but another choice of orbitals often changes a share by 10 to 60% of itself, and typically moves a centre by 0.1 eV, or by 0.3 for an early metal's d and 0.7 for a metal's p."}, "notes": ["Our DFT code projects the states on free atoms' orbitals, made orthogonal by Löwdin's method, and our own script averages over energy, so counts and shares are approximate.", "A shell's centre is the mean energy of the middle 80% of its filled states, over all its element's atoms, and its marks are the means around their 10% and 90% points. Its count includes its share of the bonds, so a formally empty shell has one too.", "What a shell has below the lowest energy that is counted, as in the 2s bands of N, O and F, is left out, so its count can be short.", "Energies are from the valence-band top, and states are counted down to −12 eV. A shell may have gaps between its marks, so its centre is a mean and needn't be a level. Weight in a distant band can pull a mark far out, and the centre too.", "The shares of the highest filled and the lowest empty state are means over any states that are degenerate with them. Those within 0.3 eV can differ, since a flatter band nearby can outweigh that state.", "The rest of the states lies in shells that aren't named, such as most elements' outer s, or in no orbital, as between the atoms. Most metals' empty p shells aren't projected on, so their neighbours' counts and shares take in part of that weight.", "The d shell of Y is wide enough to take in part of the neighbours' states, so its weight in the filled states can be too high.", "The remaining notes are on the crystal's structure and ground state.", "The gap of a halide in r²SCAN is typically 25 to 35% too narrow, by our tests."], "structure": {"cell": {"a": 3.724, "b": 9.858, "c": 6.859}, "sites": [["Y", "4c", 0, 0.2391, 0.25], ["Cl", "4c", 0, 0.9544, 0.25], ["F", "8f", 0, 0.319, 0.5675]], "relaxed_in": "r²SCAN", "starting_structure": "a calculated one, made by putting other elements into a structure from the Materials Project or the Crystallography Open Database and relaxing it with the learned potential PET-OMat"}, "values": {"filled_shells": {"Y 4d": {"electrons_per_atom": 1.0, "centre_eV": -3.68, "lower_mark_eV": -5.1, "upper_mark_eV": -1.3}, "Cl 3p": {"electrons_per_atom": 5.5, "centre_eV": -1.3, "lower_mark_eV": -2.8, "upper_mark_eV": -0.4}, "F 2p": {"electrons_per_atom": 5.6, "centre_eV": -3.76, "lower_mark_eV": -5.0, "upper_mark_eV": -2.5}}, "shares_within_0.3_eV_of_the_valence_band_top_percent": {"Cl 3p": 94, "F 2p": 4, "Y 4d": 1}, "shares_within_0.3_eV_of_the_conduction_band_bottom_percent": {"Y 4d": 81, "F 2p": 4, "Cl 3p": 2, "the rest": 13}, "shares_of_the_highest_filled_state_percent": {"Cl 3p": 97, "F 2p": 3}, "shares_of_the_lowest_empty_state_percent": {"Y 4d": 80, "F 2p": 5, "Cl 3p": 1, "the rest": 14}}, "ground_state": {"method": "r²SCAN", "program": "our DFT code", "energy_above_hull_meV_per_atom": 6, "magnetic_order": "none"}, "run_times": {"this_property": ["Our DFT code, r²SCAN single point with density of states (8 atoms, 196 k-points, 2,048-point k-mesh for the density of states): 17 s on 16 vCPUs (Intel Xeon)."]}}